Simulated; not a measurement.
{"title": "HF adding across the Si–N back bond of (*NH)(*O)SiF₂, with a neighbouring group of the surface as the proton's relay, on amorphous Si₂N₂O with 1.7 NH₂, 3.4 OH and 3.4 NH per nm² (after 1 HF), at site 1", "sort": "addition across a back bond", "process": "chemical etching, by neutral molecules or atoms in a vacuum, with no ions, light or solvent", "equation": "(*NH)(*O)SiF₂ + HF(g) → (*O)SiF₃···*NH₂", "notation": "A star marks an atom that is bound to the rest of the solid, a dot a dangling bond, and (g) one molecule or atom in the gas.", "surface": "amorphous Si₂N₂O with 1.7 NH₂, 3.4 OH and 3.4 NH per nm². On the reacting Si atom, F took the place of OH. The surface had already been through (*NH)₂(*O)SiF + HF(g) → (*NH)(*O)SiF₂ + *NH₂. Each earlier step gave the lowest such product that a search found, whatever its barrier. The values are those of this slab's site 1 alone, and a glass's other sites can differ widely, even with the same formula.", "molecules": ["HF, hydrogen fluoride"], "series": [{"series": "A molecule breaks one of a surface atom's bonds (the etchant: HF; the surface: amorphous Si₂N₂O with 1.7 NH₂, 3.4 OH and 3.4 NH per nm²; the site: 1; the bond: to *NH (a back bond); the atom's end groups: F₂; the atom's bonds to the solid: 2; the earlier steps: 1 × HF)", "what_changes": "the proton's relay", "here": "a group of the surface"}, {"series": "A molecule breaks one of a surface atom's bonds (the etchant: HF; the proton's relay: a group of the surface; the surface: amorphous Si₂N₂O with 1.7 NH₂, 3.4 OH and 3.4 NH per nm²; the site: 1; the atom's end groups: F₂; the atom's bonds to the solid: 2; the earlier steps: 1 × HF; the kind of bond: one to the solid)", "what_changes": "the bond", "here": "to *NH (a back bond)"}, {"series": "A molecule breaks one of a surface atom's bonds (the etchant: HF; the proton's relay: a group of the surface; the atom's end groups: F₂; the atom's bonds to the solid: 2; the earlier steps: 1 × HF; the kind of bond: one to the solid)", "what_changes": "the surface and its site, and where an atom has unlike bonds the one that breaks", "here": "amorphous Si₂N₂O with 1.7 NH₂, 3.4 OH and 3.4 NH per nm²; site 1; (*NH)(*O)SiF₂; bond to *NH (a back bond)"}, {"series": "A molecule breaks one of a surface atom's bonds (the etchant: HF; the proton's relay: a group of the surface; the surface: amorphous Si₂N₂O with 1.7 NH₂, 3.4 OH and 3.4 NH per nm²; the site: 1; the atom's end groups at first: F; the kind of bond: one to the solid; the earlier steps' gas: HF)", "what_changes": "the number of earlier steps on that atom, and where an atom has unlike bonds the one that breaks", "here": "1, (*NH)(*O)SiF₂, bond to *NH (a back bond)"}], "method": {"slab": "The slab was cut from a glass that learned NEP potentials quenched from the melt, and that r²SCAN+rVV10 relaxed to zero stress. Its lower part is held, and the cut bonds there are capped with H. The learned PET-MAD-S 1.6 annealed both the glass and the slab's top, and r²SCAN+rVV10 then chose among several forms. For this record DFT relaxed all but the 43 held atoms of the slab's 116 (Si₃₅N₃₈H₂₄O₁₇F₂), in a periodic cell of 10.92 by 10.79 Å at 90° (1.18 nm²) that is 25 Å high. The cell's sides and the held atoms' places were set beforehand, with our DFT code, another plane-wave PAW code.", "dft": "Plane-wave PAW DFT in VASP 6.6.1, with a cutoff of 500 eV, the Γ point alone, Gaussian smearing of 0.01 eV and a dipole correction. Each gas is one molecule in a box, at the same cutoff. The PAW datasets are VASP's F_GW_new, H_GW, N_GW_new, O_GW_new and Si, whose projectors are applied in real space on slabs. Structures were converged on r²SCAN+rVV10's own forces, to 0.03 eV/Å unless a doubt says otherwise, by our optimiser, in which a learned potential only chooses the next point. Each energy is then a single point from a fresh start, with its total moment held at a whole number. Where a closed shell on a slab had orbitals that polarise easily, or a narrow gap, a start with opposed moments was tried too, and a triplet if that won, if the gap was narrow or, in r²SCAN+rVV10, if one atom had filled and empty levels close together. A molecule with a small gap was tried at other total moments. Other methods began from r²SCAN+rVV10's moments, and on a slab kept an open shell's total. The lowest state is given, and that search can miss a lower one. The values in HSE06-D3(BJ), rev-vdW-DF2 and RPBE are such single points on r²SCAN+rVV10's structures, and not those methods' own minima or saddles. RPBE has no dispersion term, so can put a state that dispersion binds, as it does a large adsorbed molecule, far too high. Short launches in RPBE start each run, seed its spins, and print the charges of r²SCAN+rVV10's orbitals, which they then hold still. Their energies and forces, of which VASP can warn, aren't used. HSE06's exact exchange is on VASP's coarser grid (PRECFOCK = Fast), which by an estimate puts about 1% of such cases off by 0.02 to 0.05 eV, or over 10% of a small value.", "search": "Paths were searched with the potential PET-MAD (PET-MAD-S 1.6, learned from r²SCAN without spin), with D3(BJ) added. From 3 choices of reacting atoms it relaxed 155 poses with the bonds half made, tried to climb from 8 of them to saddles, and drove the bonds from 16 other starts, and found 10 paths, repeats included. 5 of the lowest paths were then tried in DFT. The record gives one that runs downhill from the gas if there is one, and otherwise the lowest, preferring those without side reactions. Each saddle has a negative curvature in DFT, and was followed down on both sides. A lower path, or another reaction altogether, may exist. Any barrier between the gas and the path's start wasn't searched for in DFT. Beside those counts, a second search from 24 new starts, with another learned potential, offered DFT two further paths. The path that is given came from it. The lowest product was also sought by a second search, from new starts. Paths were only sought at the bonds that have a relay nearby, but products at any of the site's like bonds. Adsorbed forms were then sought again, by 114 relaxations on PET-MAD, this time also keeping those in which a proton passes to a base. Some began on the nearby NH₂ groups, which was only tried for hydrogen halides. DFT relaxed 1 of the new forms, which gave the adsorbed complex.", "zero_point_terms": "They are harmonic, from the vibrations of 13 atoms at and around the reacting bonds, with all the others held. DFT's are from central differences of 0.03 Å, which soften the turning of an X–H, so that a free H₂'s or HF's reads up to about 200i cm⁻¹. "}, "known_errors": ["Where 17 saddles from the same search were set against experiments, mostly for small molecules on silicon and metals, r²SCAN+rVV10's energy from the gas was off by 0.38 eV on average (70% of their mean size), and too low in 16. Against seven measured activation energies of eliminations from silanes, halodisilanes and germanes in the gas, r²SCAN+rVV10 with zero-point terms was off by 0.18 eV on average (8%), and missed our mark on the changes between like reactions (0.28 eV off, or about 100% of their mean size). On those molecules ωB97M-V (7%) and CCSD(T) (5%) met our marks. The highest step of one atom's removal didn't predict the measured activation energies of eight whole etches of Si and SiO₂, and missed our mark. Three of those, all by halogens or their atoms, had a stage for which no path to a stable product was found, and the other five were off by 0.8 eV on average (about 80%). These checks, and any counts of repeated searches, are from calculations in our DFT code, another code. The quickest 26 of 28 steps that were searched afresh in both codes had the same sort of outcome, though in one a search found only a part of the path. Their r²SCAN+rVV10 barriers and other energies differed by a mean 0.018 eV (under 2%), and by at most 0.05 eV but for two reaction energies (0.13 and 0.28 eV), whose searches probably found different products. The other 2 weren't compared.", "In a random 44 steps with a whole barrier, a harder search from another seed moved that by a mean 0.04 eV (3%), and lowered no highest saddle by over 0.05 eV, but in two it found only a barrier 0.3 or 0.5 eV (5 or 48%) higher. Of eight with a partial or stray path, it lowered one by 1.05 eV (75% of those barriers' mean). Of 11 with no barrier, it gave a saddle in one. ", "Energies are electronic ones, extrapolated to no smearing, with no zero-point, thermal or entropy terms and no spin–orbit coupling. They hold for this slab and coverage, and the slab's size wasn't varied for this case.", "A lower adsorbed form may still lie nearby. ", "A surface that earlier steps prepared may not be in its lowest form. "], "doubts": ["This is one patch of 1.2 nm² of one glass, whose sites differ from each other and from other patches'. Its top has tetrahedra that share an edge, which may be unusually reactive.", "Some of these results are doubtful; see the notes after them."], "reacting_bonds": {"mechanism_searched": "The reacting Si atom gains F, and its N gains H. The proton goes by way of a neighbouring group of the surface, which takes it and gives up one of its own. The learned potential found no product in which those two stay apart, so they may keep a dative bond (···).", "site_and_mechanism": "by a relay", "bonds_to_form": ["Si82–F117", "N81–H118", "N85–H101"], "bonds_to_break": ["F117–H118", "N81–H101"], "bonds_free_to_break_or_stay": ["Si82–N85"]}, "outcome": "Three saddles were found on the path.", "values": [{"quantity": "barrier", "definition": "The energy of saddle 2 less that of the adsorbed complex. It's the path's largest rise from a minimum to a later saddle. The path itself starts 0.77 eV above the latter, and no barrier between those two was calculated.", "eV": {"r²SCAN+rVV10": 1.16, "HSE06-D3(BJ)": 1.28, "rev-vdW-DF2": 1.21, "RPBE": 1.46}, "agreement": "The slab's 3 methods with dispersion span 0.12 eV, or 10% of r²SCAN+rVV10's value.", "zero_point_term_to_add_eV": {"r²SCAN+rVV10": 0.03}}, {"quantity": "saddle's energy from the gas", "definition": "The energy of saddle 2 less that of the reactants apart. It's negative where the saddle lies below the gas's level.", "eV": {"r²SCAN+rVV10": 0.13, "HSE06-D3(BJ)": 0.32, "rev-vdW-DF2": 0.22, "RPBE": 0.79}, "agreement": "The slab's 3 methods with dispersion agree on the sign, and span 0.19 eV, or 146% of r²SCAN+rVV10's value. RPBE, without dispersion, has the same sign as r²SCAN+rVV10.", "zero_point_term_to_add_eV": {"r²SCAN+rVV10": 0.08}}, {"quantity": "reverse barrier", "definition": "The energy of saddle 2 less that of intermediate 3. It's the largest such rise on the way back from the path's end.", "eV": {"r²SCAN+rVV10": 0.96, "HSE06-D3(BJ)": 1.03, "rev-vdW-DF2": 0.98, "RPBE": 1.01}, "agreement": "The slab's 3 methods with dispersion span 0.07 eV, or 7% of r²SCAN+rVV10's value.", "zero_point_term_to_add_eV": {"r²SCAN+rVV10": -0.1}}, {"quantity": "adsorption energy", "definition": "The energy of the adsorbed complex less that of the reactants apart. It's negative where the gas binds, before it reacts. Only places near the reacting sites were searched.", "eV": {"r²SCAN+rVV10": -1.03, "HSE06-D3(BJ)": -0.96, "rev-vdW-DF2": -0.99, "RPBE": -0.67}, "agreement": "The slab's 3 methods with dispersion agree on the sign, and span 0.07 eV, or 7% of r²SCAN+rVV10's value. RPBE, without dispersion, has the same sign as r²SCAN+rVV10.", "zero_point_term_to_add_eV": {"r²SCAN+rVV10": 0.06}}, {"quantity": "reaction energy", "definition": "The energy of the path's end less that of the reactants apart. It's negative where the step releases energy. The product is the minimum in which this path ends, and may not be the lowest.", "eV": {"r²SCAN+rVV10": -0.54, "HSE06-D3(BJ)": -0.41, "rev-vdW-DF2": -0.49, "RPBE": 0.03}, "agreement": "The slab's 3 methods with dispersion agree on the sign, and span 0.13 eV, or 24% of r²SCAN+rVV10's value.", "zero_point_term_to_add_eV": {"r²SCAN+rVV10": 0.14}}], "rate_constants": {"about": "log₁₀ of rates in s⁻¹ over one saddle at one site, by harmonic transition-state theory. Each takes its method's energies, and r²SCAN+rVV10's quantum vibrations of the atoms that the zero-point terms cover, with those under 50 cm⁻¹ raised to that. The spread is that of the methods with dispersion. It isn't the whole error, since tunnelling, other paths, anharmonic motion and the other atoms' entropy are left out. None is given where a barrier is too low for the theory, or from a molecule that the method binds by under 3kT. They haven't been checked against measurements, and aren't rates of growth or etching.", "tables": [{"of": "From the gas over saddle 2. It's for a free site and an ideal gas at 1 Torr, and holds while adsorbed molecules mostly desorb again. None is given where they would mostly fill the site.", "rates": [{"celsius": 250, "log10_per_second": {"r²SCAN+rVV10": 0.1, "HSE06-D3(BJ)": -1.7, "rev-vdW-DF2": -0.7, "RPBE": -6.2}, "spread_in_decades": 1.8}, {"celsius": 600, "log10_per_second": {"r²SCAN+rVV10": 0.7, "HSE06-D3(BJ)": -0.4, "rev-vdW-DF2": 0.2, "RPBE": -3.1}, "spread_in_decades": 1.1}]}, {"of": "From the adsorbed complex over saddle 2. The molecule can desorb instead, so this doesn't rank gases by how readily they react.", "rates": [{"celsius": 25, "log10_per_second": {"r²SCAN+rVV10": -7.9, "HSE06-D3(BJ)": -9.9, "rev-vdW-DF2": -8.6, "RPBE": -12.9}, "spread_in_decades": 2.0}, {"celsius": 250, "log10_per_second": {"r²SCAN+rVV10": 0.7, "HSE06-D3(BJ)": -0.4, "rev-vdW-DF2": 0.3, "RPBE": -2.2}, "spread_in_decades": 1.1}, {"celsius": 600, "log10_per_second": {"r²SCAN+rVV10": 5.2, "HSE06-D3(BJ)": 4.5, "rev-vdW-DF2": 4.9, "RPBE": 3.5}, "spread_in_decades": 0.7}]}, {"of": "Backwards from intermediate 3 over saddle 2.", "rates": [{"celsius": 25, "log10_per_second": {"r²SCAN+rVV10": -2.0, "HSE06-D3(BJ)": -3.1, "rev-vdW-DF2": -2.3, "RPBE": -2.8}, "spread_in_decades": 1.1}, {"celsius": 250, "log10_per_second": {"r²SCAN+rVV10": 4.4, "HSE06-D3(BJ)": 3.8, "rev-vdW-DF2": 4.3, "RPBE": 4.0}, "spread_in_decades": 0.6}, {"celsius": 600, "log10_per_second": {"r²SCAN+rVV10": 7.9, "HSE06-D3(BJ)": 7.5, "rev-vdW-DF2": 7.8, "RPBE": 7.6}, "spread_in_decades": 0.4}]}]}, "notes": ["Where two minima follow each other on the path, the saddle between them wasn't located. They can differ in conformation or in bonding.", "A separate search over sites and conformers found no product of this equation alone that lies more than 0.05 eV below this path's."], "states": {"about": "All of these are r²SCAN+rVV10's, unless a key names another method. An atom's number is its place in the cell, and a bonded neighbour is any atom within about 1.3 times the sum of the covalent radii, which at a saddle can be a mere contact. Energies count from the surface before the step, with any arriving gas far away. An imaginary wavenumber is from DFT's curvature along a direction that the optimiser's model gave, so its size is roughly a lower limit. Stiff vibrations are the harmonic ones above 1300 cm⁻¹, of the atoms around the reacting bonds alone. A slab's gap and edges are those of the whole thin slab at its k-points, surface states and underside included, so they aren't the material's own. Where a molecule has no bound empty level, its LUMO is a state of its box. The dipole is the whole cell's, and is positive where its positive end is on top. Bader's charges are from VASP's smooth valence density, in basins that critic2 found, and in tests lay up to 0.23 e from those of our DFT code (about 6% of Si's, and 10% of H's). ", "in_order": [{"state": "the surface before the step", "is": "a minimum", "lengths_Å": {"N85–H101": 2.59, "N81–H101": 1.01, "Si82–N85": 1.68}, "stiff_vibrations_per_cm": [1550, 3520, 3535, 3669], "bonded_neighbours_Å": {"Si82": "F115 1.58, F114 1.60, O69 1.62, N85 1.68", "N85": "H99 1.02, Si82 1.68, Si73 1.72", "H101": "N81 1.01"}, "bader_charges_e": {"N81": -1.65, "Si82": 3.23, "N85": -1.99, "H101": 0.42}, "gap_eV": {"r²SCAN+rVV10": 4.4, "HSE06-D3(BJ)": 5.14}, "band_edges_from_the_vacuum_eV": {"r²SCAN+rVV10": {"highest_filled": -5.5, "lowest_empty": -1.1}, "HSE06-D3(BJ)": {"highest_filled": -6.16, "lowest_empty": -1.03}}, "dipole_e_Å": -0.05, "angles_deg": {"Si82–N85–Si73": 134}}, {"state": "the arriving gas", "is": "a molecule of HF", "lengths_Å": {"F117–H118": 0.92}, "stiff_vibrations_per_cm": [4055], "bonded_neighbours_Å": {"F117": "H118 0.92", "H118": "F117 0.92"}, "bader_charges_e": {"F117": -0.77, "H118": 0.77}, "homo_lumo_gap_eV": {"r²SCAN+rVV10": 9.72, "HSE06-D3(BJ)": 10.73}}, {"state": "the adsorbed complex", "is": "a minimum off the path, the lowest that was found with the gas whole, which may lie at another site", "energy_eV": -1.03, "lengths_Å": {"F117–H118": 1.04, "H118–N111": 1.47, "F117–H110": 1.72}, "stiff_vibrations_per_cm": [1542, 2012, 3516, 3549, 3678], "bonded_neighbours_Å": {"H110": "O109 0.98", "N111": "H113 1.02, H112 1.02, Si84 1.76", "F117": "H118 1.04", "H118": "F117 1.04"}, "bader_charges_e": {"H110": 0.71, "N111": -1.61, "F117": -0.8, "H118": 0.69, "sum over the atoms from the gas": -0.11}, "gap_eV": {"r²SCAN+rVV10": 4.46, "HSE06-D3(BJ)": 5.27}, "dipole_e_Å": -0.16}, {"state": "the path's start", "is": "a minimum", "energy_eV": -0.26, "lengths_Å": {"Si82–F117": 3.47, "N81–H118": 2.77, "N85–H101": 2.64, "F117–H118": 0.93, "N81–H101": 1.01, "Si82–N85": 1.67}}, {"state": "saddle 1", "is": "a saddle", "energy_eV": -0.02, "lengths_Å": {"Si82–F117": 3.85, "N81–H118": 1.73, "N85–H101": 2.69, "F117–H118": 0.96, "N81–H101": 1.02, "Si82–N85": 1.68}, "angles_deg": {"H118–F117–Si82": 39, "N85–Si82–F117": 97, "F117–H118–N81": 148, "H101–N81–H118": 100, "N81–H101–N85": 108, "Si82–N85–H101": 97}, "stiff_vibrations_per_cm": [1558, 3273, 3437, 3503, 3515], "bonded_neighbours_Å": {"Si82": "F115 1.58, F114 1.59, O69 1.61, N85 1.68", "N85": "H99 1.02, Si82 1.68, Si73 1.72", "H101": "N81 1.02", "F117": "H118 0.96", "H118": "F117 0.96"}, "bader_charges_e": {"N81": -1.61, "Si82": 3.23, "N85": -2.0, "H101": 0.43, "F117": -0.8, "H118": 0.74, "sum over the atoms from the gas": -0.05}, "gap_eV": {"r²SCAN+rVV10": 4.43, "HSE06-D3(BJ)": 5.21}, "dipole_e_Å": -0.2}, {"state": "intermediate 1", "is": "a minimum", "energy_eV": -0.77, "lengths_Å": {"Si82–F117": 4.02, "N81–H118": 1.05, "N85–H101": 2.11, "F117–H118": 1.55, "N81–H101": 1.03, "Si82–N85": 1.69}, "other_bonds_since_the_reactants": "Si80–F117 formed"}, {"state": "saddle 2", "is": "a saddle", "energy_eV": 0.13, "lengths_Å": {"Si82–F117": 2.62, "N81–H118": 1.33, "N85–H101": 2.83, "F117–H118": 1.06, "N81–H101": 1.02, "Si82–N85": 1.69}, "angles_deg": {"H118–F117–Si82": 93, "N85–Si82–F117": 99, "F117–H118–N81": 176, "H101–N81–H118": 110, "N81–H101–N85": 104, "Si82–N85–H101": 107}, "stiff_vibrations_per_cm": [1324, 1404, 1547, 1792, 3456, 3508, 3530], "bonded_neighbours_Å": {"Si82": "F115 1.58, F114 1.60, O69 1.63, N85 1.69", "N85": "H99 1.02, Si82 1.69, Si73 1.73", "H101": "N81 1.02", "F117": "H118 1.06", "H118": "F117 1.06, N81 1.33"}, "bader_charges_e": {"N81": -1.58, "Si82": 3.23, "N85": -1.99, "H101": 0.46, "F117": -0.8, "H118": 0.67, "sum over the atoms from the gas": -0.13}, "gap_eV": {"r²SCAN+rVV10": 4.43, "HSE06-D3(BJ)": 5.23}, "dipole_e_Å": -0.22}, {"state": "intermediate 2", "is": "a minimum", "energy_eV": -0.79, "lengths_Å": {"Si82–F117": 1.66, "N81–H118": 1.04, "N85–H101": 3.06, "F117–H118": 1.64, "N81–H101": 1.02, "Si82–N85": 1.73}}, {"state": "intermediate 3", "is": "a minimum", "energy_eV": -0.83, "lengths_Å": {"Si82–F117": 1.64, "N81–H118": 1.02, "N85–H101": 2.05, "F117–H118": 2.2, "N81–H101": 1.03, "Si82–N85": 1.74}, "stiff_vibrations_per_cm": [1436, 1607, 1638, 2935, 3180, 3459, 3485], "bonded_neighbours_Å": {"Si82": "F117 1.64, F114 1.64, F115 1.67, N85 1.74, O69 1.77", "N85": "H99 1.02, Si73 1.71, Si82 1.74", "H101": "N81 1.03", "F117": "Si82 1.64", "H118": "N81 1.02"}, "bader_charges_e": {"N81": -1.57, "Si82": 3.26, "N85": -1.97, "H101": 0.51, "F117": -0.86, "H118": 0.55, "sum over the atoms from the gas": -0.32}, "gap_eV": {"r²SCAN+rVV10": 4.46, "HSE06-D3(BJ)": 5.29}, "dipole_e_Å": -0.43}, {"state": "saddle 3", "is": "a saddle", "energy_eV": -0.51, "lengths_Å": {"Si82–F117": 1.61, "N81–H118": 1.01, "N85–H101": 1.27, "F117–H118": 2.78, "N81–H101": 1.33, "Si82–N85": 1.85}, "angles_deg": {"H118–F117–Si82": 104, "N85–Si82–F117": 94, "F117–H118–N81": 99, "H101–N81–H118": 110, "N81–H101–N85": 172, "Si82–N85–H101": 102}, "imaginary_wavenumber_per_cm": 731, "stiff_vibrations_per_cm": [1574, 1598, 1633, 3250, 3443, 3550], "bonded_neighbours_Å": {"Si82": "F117 1.61, F115 1.66, F114 1.66, O69 1.70, N85 1.85", "H101": "N85 1.27, N81 1.33", "F117": "Si82 1.61", "H118": "N81 1.01"}, "bader_charges_e": {"N81": -1.61, "Si82": 3.27, "N85": -1.83, "H101": 0.51, "F117": -0.85, "H118": 0.51, "sum over the atoms from the gas": -0.34}, "gap_eV": {"r²SCAN+rVV10": 4.47, "HSE06-D3(BJ)": 5.28}, "dipole_e_Å": -0.29}, {"state": "the path's end", "is": "a minimum", "energy_eV": -0.54, "lengths_Å": {"Si82–F117": 1.6, "N81–H118": 1.01, "N85–H101": 1.11, "F117–H118": 2.86, "N81–H101": 1.58, "Si82–N85": 1.88}, "stiff_vibrations_per_cm": [1452, 1585, 1610, 2076, 3312, 3445, 3600], "bonded_neighbours_Å": {"N81": "H118 1.01, H116 1.03, Si63 1.74", "Si82": "F117 1.60, F114 1.65, F115 1.65, O69 1.69, N85 1.88", "H101": "N85 1.11", "F117": "Si82 1.60", "H118": "N81 1.01"}, "bader_charges_e": {"N81": -1.65, "Si82": 3.27, "N85": -1.79, "H101": 0.52, "F117": -0.85, "H118": 0.49, "sum over the atoms from the gas": -0.35}, "gap_eV": {"r²SCAN+rVV10": 4.47, "HSE06-D3(BJ)": 5.28}, "dipole_e_Å": -0.24}]}, "structures": {"about": "Positions in Å of the reacting groups and the atoms that hold them, with the vacuum along +z. The minima and saddles are r²SCAN+rVV10's. The slab is periodic in its plane, so two bonded atoms may be printed a cell apart."}, "notes_on_the_results": {"doubts": ["The path's start lies 0.77 eV above the adsorbed complex. No path up to it was converged, so a higher saddle may lie there."]}, "run_times": ["r²SCAN+rVV10 relaxation in VASP, with the learned potential PET-MAD choosing the steps (114 atoms): 455 s on 16 vCPUs (AMD EPYC).", "r²SCAN+rVV10 single point in VASP, after a rough start in RPBE, 26 runs (114 to 118 atoms): 128 to 643 s each on 32 vCPUs (AMD EPYC, Intel Xeon).", "search for the lowest product with the learned potential PET-MAD and D3(BJ), 4 runs (116 to 118 atoms): 310 to 791 s each on 16 vCPUs (AMD EPYC, Intel Xeon).", "r²SCAN+rVV10 relaxation in VASP, with the learned potential PET-MAD choosing the steps, 18 runs (114 to 118 atoms): 181 to 645 s each on 32 vCPUs (AMD EPYC, Intel Xeon).", "r²SCAN+rVV10 relaxation of a molecule in VASP, with the learned potential PET-MAD choosing the steps (2 atoms): 112 s on 8 vCPUs (AMD EPYC).", "r²SCAN+rVV10 single point of a molecule in VASP, after a rough start in RPBE (2 atoms): 94 s on 8 vCPUs (AMD EPYC).", "relaxations with the learned potential PET-MAD and D3(BJ) (116 atoms): 571 s on 8 vCPUs (AMD EPYC).", "search for the step's paths with the learned potential PET-MAD and D3(BJ) (118 atoms): 4,087 s on 16 vCPUs (Intel Xeon).", "starts for a second search with the learned potential PET-MAD and D3(BJ) (118 atoms): 544 s on 8 vCPUs (AMD EPYC).", "searches for saddles and their ends with a learned potential, and not DFT (118 atoms): 107 s on one shared H100.", "single points on a second search's paths with the learned potential PET-MAD and D3(BJ) (118 atoms): 87 s on 4 vCPUs (Intel Xeon).", "r²SCAN+rVV10 search for saddles and their ends in VASP, with the learned potential PET-MAD choosing the steps (118 atoms): 6,481 s on 32 vCPUs (AMD EPYC).", "first guesses at the step's saddles with the learned potential PET-MAD and D3(BJ) (118 atoms): 306 s on 16 vCPUs (Intel Xeon).", "relaxations with a learned potential, and not DFT (118 atoms): 17 s on one shared H100.", "checks of the proposed structures with the learned potential PET-MAD and D3(BJ) (118 atoms): 28 s on 8 vCPUs (AMD EPYC).", "rev-vdW-DF2 single point of a molecule in VASP, after a rough start in RPBE (2 atoms): 34 s on 8 vCPUs (AMD EPYC).", "RPBE single point of a molecule in VASP, after a rough start in RPBE (2 atoms): 20 s on 8 vCPUs (AMD EPYC).", "HSE06-D3(BJ) single point of a molecule in VASP, after a rough start in RPBE (2 atoms): 30 s on 8 vCPUs (AMD EPYC).", "rev-vdW-DF2 single point in VASP, after a rough start in RPBE, 8 runs (116 to 118 atoms): 146 to 286 s each on 16 vCPUs (AMD EPYC, Intel Xeon).", "RPBE single point in VASP, after a rough start in RPBE, 8 runs (116 to 118 atoms): 116 to 258 s each on 16 vCPUs (AMD EPYC, Intel Xeon).", "HSE06-D3(BJ) single point in VASP, after a rough start in RPBE, 8 runs (116 to 118 atoms): 201 to 386 s each on 32 vCPUs (AMD EPYC, Intel Xeon).", "r²SCAN+rVV10 force constants by finite differences in VASP, 8 runs (116 to 118 atoms): 2,613 to 7,575 s each on 32 vCPUs (AMD EPYC, Intel Xeon).", "r²SCAN+rVV10 force constants by finite differences in VASP (2 atoms): 263 s on 8 vCPUs (AMD EPYC).", "search for adsorbed complexes with the learned potential PET-MAD and D3(BJ) (118 atoms): 672 s on 16 vCPUs (Intel Xeon)."]}